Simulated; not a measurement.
{"formula": "Na2Ni5O10", "space_group": "P-1", "property": "relaxed structure and formation energy", "method": {"name": "r²SCAN+U (U = 2.4 eV on Ni)", "program": "dft", "known_error": "On oxides and halides with a U in our tests, it missed measured formation enthalpies by 0.03 eV per atom and volumes by 1% on average. Its competing phases and elements may have used any of our builds. Put on one zero, their energies agreed within 0.13 meV per atom in nine of ten, but about one magnetic run in fifty ended in another state."}, "notes": ["A learned potential took the relaxation's first steps, and DFT finished it. No distortion of lower symmetry was looked for, except any that an order of spins or orbitals brings, so the crystal may be unstable against one.", "The hull is built from a list of measured and predicted phases of these elements, in the same method. Most of those were relaxed by a learned potential and then loosely by DFT, which in a few left the potential's cell as it was.", "The energies of the metals with a U, and of O₂, F₂ and Cl₂, each have a shift that is fitted to measured formation enthalpies.", "A label such as Ni1 counts that element's sites, in the structure's order.", "The formation energy is relative to bcc Na, Ni's fitted energy and O₂'s fitted energy.", "Its gap is called direct or indirect in the zone of the magnetic cell, which is twice as large as the crystal's primitive cell and folds its bands.", "In our tests on oxides of divalent Mn or Ni, the gap in r²SCAN with a U was mostly too narrow, by up to 1.8 eV.", "r²SCAN+U can choose the wrong magnetic order, or give one to a crystal that really has none."], "structure": {"cell": {"a": 4.857, "b": 6.48, "c": 7.018, "alpha": 113.21, "beta": 96.38, "gamma": 104.73}, "sites": [["Na", "2i", 0.3648, 0.2637, 0.7678], ["Ni", "1a", 0, 0, 0], ["Ni", "2i", 0.2007, 0.404, 0.3996], ["Ni", "2i", 0.3992, 0.7973, 0.7994], ["O", "2i", 0.0917, 0.8868, 0.7145], ["O", "2i", 0.1094, 0.4941, 0.6682], ["O", "2i", 0.312, 0.3255, 0.1409], ["O", "2i", 0.3376, 0.8947, 0.0727], ["O", "2i", 0.4957, 0.7022, 0.5312]], "relaxed_in": "r²SCAN+U (U = 2.4 eV on Ni)", "before_relaxation": {"source": "a calculated one from the Materials Project", "space_group": "P-1", "cell": {"a": 4.892, "b": 6.407, "c": 6.967, "alpha": 113.07, "beta": 96.44, "gamma": 104.5}, "sites": [["Na", "2i", 0.3791, 0.2666, 0.7697], ["Ni", "1a", 0, 0, 0], ["Ni", "2i", 0.2031, 0.4032, 0.3969], ["Ni", "2i", 0.3963, 0.7956, 0.801], ["O", "2i", 0.0848, 0.8971, 0.7323], ["O", "2i", 0.1147, 0.4911, 0.6688], ["O", "2i", 0.3154, 0.3216, 0.1317], ["O", "2i", 0.325, 0.8992, 0.0755], ["O", "2i", 0.4823, 0.7042, 0.5311]]}}, "values": {"formation_energy_eV_per_atom": -1.08, "energy_above_hull_meV_per_atom": 19, "band_gap_eV": 0.8, "gap_is_direct": true, "least_direct_gap_eV": 0.8, "density_g_per_cm3": 4.35, "volume_Å3_per_atom": 11.22, "magnetic_order": "antiferromagnetic", "kind_of_order_is_decided_in_this_method": true, "net_moment_μB_per_formula_unit": 0.0, "dimensions_of_bonding": 3, "is_polar": false, "nearest_neighbours_Å": {"Ni–O": 1.85, "Na–O": 2.32}, "neighbours": {"Na": "6 O at 2.32 to 2.54 Å", "Ni1": "6 O (2 at 1.99, 2 at 2.02 and 2 at 2.03 Å) [NiO₆ octahedron, angles 82 to 98°]", "Ni2 and Ni3": "6 O at 1.85 to 1.89 Å [NiO₆ octahedron, angles 80 to 99°]", "O1, O2 and O5": "3 Ni at 1.85 to 1.99 Å and 1 Na at 2.32 to 2.41 Å", "O3": "3 Ni (2 at 1.86 and 1 at 2.03 Å) and 2 Na at 2.50 and 2.54 Å", "O4": "3 Ni (1 at 1.85, 1 at 1.86 and 1 at 2.02 Å) and 1 Na at 2.39 Å"}, "shortest_distances_of_other_pairs_Å": {"Ni–Ni": 2.79, "Na–Ni": 3.15, "Na–Na": 3.3}, "lowest_mixture_of_other_formulas": [{"formula": "NaNi2O4", "space_group": "P2_1/m", "share_of_atoms": 0.824, "formation_energy_eV_per_atom": -1.155, "structure_is_from": "our own calculations"}, {"formula": "Ni7O8", "space_group": "Fm-3m", "share_of_atoms": 0.126, "formation_energy_eV_per_atom": -1.166, "structure_is_from": "our own calculations"}, {"formula": "O2", "share_of_atoms": 0.05}], "energy_above_that_mixture_meV_per_atom": 19}, "notes_on_the_results": {"notes": ["Through its 6 O, Na shares edges with 1 Na and 6 Ni, and corners with 6 Ni. Through its 6 O, Ni1 shares edges with 2 Na and 6 Ni, and corners with 4 Na. Through its 6 O, Ni2 shares edges with 2 Na and 6 Ni, and corners with 3 Na. Through its 6 O, Ni3 shares edges with 3 Na and 6 Ni, and a corner with 1 Na.", "Another structure of this formula, one from the Materials Project in space group P1, lies 4 meV per atom below the crystal, which counts as a tie, and has nearly the same volume.", "Occupations of the d shells' natural orbitals, out of 1 for each spin, with U = 2.4 eV on Ni: Ni1, majority 0.99 × 4, 0.98 and minority 0.99, 0.98 × 2, 0.19, 0.17; Ni2, majority 1.00, 0.99 × 2, 0.57, 0.56 and minority 1.00, 0.99 × 2, 0.51, 0.50; Ni3, majority 1.00 × 2, 0.99, 0.55, 0.53 and minority 1.00 × 2, 0.99, 0.53 × 2."]}, "run_times": {"relaxation_and_ground_state": ["The learned potential PET-OMat, first guess at the structure, which DFT may not use (17 atoms): 14 s on 4 vCPUs (Intel Xeon).", "r²SCAN+U single point, 24 runs: from 5 s (17 atoms, 60 k-points, spin-polarised) to 60 s (34 atoms, 120 k-points, spin-polarised) on 16 vCPUs, summing to 9.0 min.", "r²SCAN+U single point (17 atoms, 60 k-points, light settings): 19 s on 4 vCPUs (Intel Xeon).", "r²SCAN+U search for the lowest filling of the orbitals (17 atoms, 12 k-points, spin-polarised, light settings): 62 s on 4 vCPUs (Intel Xeon).", "r²SCAN+U relaxation, 3 runs (17 atoms): from 15 s (96 k-points, 9 steps) to 38 s (240 k-points, 5 steps) on 16 vCPUs, summing to 75 s.", "r²SCAN+U single point (17 atoms, 48 k-points, spin-polarised): 1.9 min on 16 vCPUs (Intel Xeon).", "r²SCAN+U single point with band energies, 2 runs (34 atoms, 120 k-points, spin-polarised): 86 s (bands at 52 k-points) and 3.1 min (bands at 204 k-points) on 16 vCPUs (Intel Xeon).", "Together these used 4.5 vCPU-hours."]}}